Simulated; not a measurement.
{"title": "AsH₃(g) + H* → AsH₂* + H₂(g), at a surface P atom on H-covered InP(001)-2×2", "sort": "exchange with a surface group", "process": "epitaxy on InP from the vapour, or its doping, pretreatment or contamination", "equation": "AsH₃(g) + H* → AsH₂* + H₂(g)", "surface": "H-covered InP(001)-2×2: rows of P dimers. One atom of each dimer bears H. The site is a surface P atom. In the equation, * marks a group on the surface.", "molecules": ["arsine"], "series": [{"series": "exchange with a surface group, as the reaction changes (crystal: InP; face: (001)-2×2; cover of the other sites: H; at a surface P atom)", "what_changes": "the reaction", "here": "AsH₃(g) + H* → AsH₂* + H₂(g)"}, {"series": "exchange with a surface group, as the crystal changes (reaction: AsH₃(g) + H* → AsH₂* + H₂(g); face: (001)-2×2; cover of the other sites: H; at a surface P atom)", "what_changes": "the crystal", "here": "InP"}], "method": {"slab": "The slab has 7 atomic layers, and was built at the bulk's r²SCAN+rVV10 lattice constants. Its lowest two layers are held, as is the underside's ending of H on three dangling bonds in four. The top's reconstruction and cover were chosen, and weren't tested against others. For this record DFT relaxed all but the 28 held atoms of the slab's 72 (In₂₄P₃₂H₁₆), in a periodic cell of 11.77 by 11.77 Å at 90° (1.39 nm²) that is 30 Å high.", "dft": "Plane-wave PAW DFT in our DFT code, with a cutoff of 510 eV (around which the plane waves fade out), a 2×2 mesh of k-points shifted from Γ by 0.5 and 0.5 of a step, Gaussian smearing of 0.02 eV and a dipole correction. Each gas is one molecule in a box, at the same cutoff. Structures were converged on r²SCAN+rVV10's own forces, to 0.03 eV/Å unless a doubt says otherwise, by our optimiser, in which a learned potential only chooses the next point. Each energy is then a single point with a search for lower electronic states, magnetic ones included. The values in HSE06-D3(BJ), rev-vdW-DF2, RPBE and ωB97M-V are such single points on r²SCAN+rVV10's structures, and not those methods' own minima or saddles. RPBE has no dispersion term, so can put a state that dispersion binds, as it does a large adsorbed molecule, far too high.", "search": "Paths were searched with the potential PET-MAD (PET-MAD-S 1.6, learned from r²SCAN without spin), with D3(BJ) added. From 1 choice of reacting atoms it relaxed 112 poses with the bonds half made, tried to climb from 16 of them to saddles, and drove the bonds from 10 other starts, and found 22 paths, repeats included. 4 of the lowest paths were then tried in DFT. The record gives one that runs downhill from the gas if there is one, and otherwise the lowest, preferring those without side reactions. Each saddle has a negative curvature in DFT, and was followed down on both sides. A lower path, or another reaction altogether, may exist. Any barrier between the gas and the path's start wasn't searched for in DFT.", "zero_point_terms": "They are harmonic, from the vibrations of 9 atoms at and around the reacting bonds, with all the others held. Each is for r²SCAN+rVV10's own states, and needn't suit a method whose value is between others. ", "warnings": "The optimiser's points go through the program's interface for dynamics, which can warn of a trajectory's energy whenever the search jumps to an unrelated structure. A real change of electronic state at a given structure shows against its single point, and is then listed as a doubt."}, "known_errors": ["This sort of step hasn't been checked against measurements. Where 17 of our saddles' energies from the gas were set against experiments, mostly for small molecules on silicon and metals, r²SCAN+rVV10 was off by 0.38 eV on average (70% of their mean size), and too low in 16. On the same structures the error was 0.30 eV (55%) in rev-vdW-DF2, 0.28 eV (51%) in RPBE.", "In 94 random steps of this kind, a second search with two to four times the tries found a path more than 0.1 eV lower, or one with no barrier, in 6, where barriers averaged 1.0 eV. Six slower ones hadn't ended, and neither search can find a mechanism that wasn't among its routes.", "On our structures, mostly of non-metals, VASP's single points repeated 133 of r²SCAN+rVV10's barriers to 0.008 eV on average (1% of their mean size), and 159 reaction energies to 0.012 eV (1%). A finer k-mesh moved such values by under 0.01 eV on average (under 1%), and by 0.17 eV at most.", "Energies are electronic ones, extrapolated to no smearing, with no zero-point, thermal or entropy terms and no spin–orbit coupling. They hold for this slab and coverage, and the slab's size wasn't varied for this case."], "reacting_bonds": {"site_and_mechanism": "the molecule's H atom bonds to the surface group's H atom, and the rest of the molecule stays on the surface", "bonds_to_form": ["H74–H71"], "bonds_to_break": ["As73–H74", "P4–H71"], "pairs_that_the_search_drew_together": ["As73–P4"]}, "outcome": "One saddle was found on the path.", "values": [{"quantity": "barrier", "definition": "The energy of the saddle less that of the adsorbed complex. The path itself starts 0.04 eV above the latter, and no barrier between those two was calculated.", "eV": {"r²SCAN+rVV10": 1.46, "HSE06-D3(BJ)": 1.59, "rev-vdW-DF2": 1.29, "RPBE": 1.38, "ωB97M-V": 2.12}, "agreement": "The slab's 4 methods with dispersion span 0.83 eV, or 57% of r²SCAN+rVV10's value.", "zero_point_term_to_add_eV": {"r²SCAN+rVV10": -0.06}}, {"quantity": "saddle's energy from the gas", "definition": "The energy of the saddle less that of the reactants apart. It's negative where the saddle lies below the gas's level.", "eV": {"r²SCAN+rVV10": 1.11, "HSE06-D3(BJ)": 1.1, "rev-vdW-DF2": 0.99, "RPBE": 1.52, "ωB97M-V": 1.72}, "agreement": "The slab's 4 methods with dispersion agree on the sign, and span 0.73 eV, or 66% of r²SCAN+rVV10's value. RPBE, without dispersion, has the same sign as r²SCAN+rVV10.", "zero_point_term_to_add_eV": {"r²SCAN+rVV10": -0.03}}, {"quantity": "reverse barrier", "definition": "The energy of the saddle less that of the path's end.", "eV": {"r²SCAN+rVV10": 0.81, "HSE06-D3(BJ)": 0.88, "rev-vdW-DF2": 0.81, "RPBE": 0.93, "ωB97M-V": 1.27}, "agreement": "The slab's 4 methods with dispersion span 0.46 eV, or 57% of r²SCAN+rVV10's value.", "zero_point_term_to_add_eV": {"r²SCAN+rVV10": 0.03}}, {"quantity": "largest rise", "definition": "Each method's own largest rise from one state to a later one, between the reactants and the products, among the states that it calculated. In r²SCAN+rVV10 it's from the adsorbed complex to the saddle.", "eV": {"r²SCAN+rVV10": 1.46, "HSE06-D3(BJ)": 1.59, "rev-vdW-DF2": 1.29, "RPBE": 1.52, "ωB97M-V": 2.12}, "agreement": "The slab's 4 methods with dispersion span 0.83 eV, or 57% of r²SCAN+rVV10's value.", "zero_point_term_to_add_eV": {"r²SCAN+rVV10": -0.06}}, {"quantity": "adsorption energy", "definition": "The energy of the adsorbed complex less that of the reactants apart. It's negative where the gas binds, before it reacts. Only places near the reacting sites were searched.", "eV": {"r²SCAN+rVV10": -0.35, "HSE06-D3(BJ)": -0.49, "rev-vdW-DF2": -0.3, "RPBE": 0.14, "ωB97M-V": -0.41}, "agreement": "The slab's 4 methods with dispersion agree on the sign, and span 0.19 eV, or 54% of r²SCAN+rVV10's value. RPBE, without dispersion, has the opposite sign to r²SCAN+rVV10.", "zero_point_term_to_add_eV": {"r²SCAN+rVV10": 0.03}}, {"quantity": "reaction energy", "definition": "The energy of the products apart less that of the reactants apart. It's negative where the step releases energy. The surface after was relaxed from this path's end, and may not be in its lowest form.", "eV": {"r²SCAN+rVV10": 0.39, "HSE06-D3(BJ)": 0.33, "rev-vdW-DF2": 0.26, "RPBE": 0.53, "ωB97M-V": 0.55}, "agreement": "The slab's 4 methods with dispersion agree on the sign, and span 0.29 eV, or 74% of r²SCAN+rVV10's value. RPBE, without dispersion, has the same sign as r²SCAN+rVV10.", "zero_point_term_to_add_eV": {"r²SCAN+rVV10": -0.12}}, {"quantity": "reaction energy to the lowest product found", "definition": "The same equation's energy, to the lowest product of a separate search over sites and conformers, which a learned potential proposed and DFT relaxed. No path to that product was calculated. This case's series take this value. In it P1 is bonded to P3, In9 and In12; P4 is bonded to P5, As73, In14 and In12; As73 is bonded to H76, H75 and P4.", "eV": {"r²SCAN+rVV10": -0.28, "HSE06-D3(BJ)": -0.36, "rev-vdW-DF2": -0.32, "RPBE": -0.05, "ωB97M-V": -0.21}, "agreement": "The slab's 4 methods with dispersion agree on the sign, and span 0.15 eV, or 54% of r²SCAN+rVV10's value. RPBE, without dispersion, has the same sign as r²SCAN+rVV10."}, {"quantity": "reaction energy before anything leaves", "definition": "The energy of the path's end less that of the reactants apart.", "eV": {"r²SCAN+rVV10": 0.31, "HSE06-D3(BJ)": 0.22, "rev-vdW-DF2": 0.18, "RPBE": 0.58, "ωB97M-V": 0.45}, "agreement": "The slab's 4 methods with dispersion agree on the sign, and span 0.27 eV, or 87% of r²SCAN+rVV10's value. RPBE, without dispersion, has the same sign as r²SCAN+rVV10.", "zero_point_term_to_add_eV": {"r²SCAN+rVV10": -0.06}}, {"quantity": "desorption energy of what leaves", "definition": "The energy of the products apart less that of the path's end. It includes the surface's relaxation afterwards, and no barrier to it was searched for.", "eV": {"r²SCAN+rVV10": 0.08, "HSE06-D3(BJ)": 0.11, "rev-vdW-DF2": 0.08, "RPBE": -0.05, "ωB97M-V": 0.11}, "agreement": "The slab's 4 methods with dispersion agree on the sign, and span 0.03 eV. RPBE, without dispersion, has the opposite sign to r²SCAN+rVV10.", "zero_point_term_to_add_eV": {"r²SCAN+rVV10": -0.05}}], "rate_constants": {"about": "log₁₀ of rates in s⁻¹ over one saddle at one site, by harmonic transition-state theory. Each takes its method's energies, and r²SCAN+rVV10's quantum vibrations of the atoms that the zero-point terms cover, with those under 50 cm⁻¹ raised to that. The spread is that of the methods with dispersion. It isn't the whole error, since tunnelling, other paths, anharmonic motion and the other atoms' entropy are left out. None is given where a barrier is too low for the theory, or from a molecule that the method binds by under 3kT. They haven't been checked against measurements, and aren't rates of growth or etching.", "tables": [{"of": "From the gas over the saddle. It's for a free site and an ideal gas at 1 Torr, and holds while adsorbed molecules mostly desorb again. None is given where they would mostly fill the site. ", "rates": [{"celsius": 400, "log10_per_second": {"r²SCAN+rVV10": -6.2, "HSE06-D3(BJ)": -6.1, "rev-vdW-DF2": -5.3, "RPBE": -9.2, "ωB97M-V": -10.7}, "spread_in_decades": 5.4}, {"celsius": 550, "log10_per_second": {"r²SCAN+rVV10": -4.6, "HSE06-D3(BJ)": -4.5, "rev-vdW-DF2": -3.8, "RPBE": -7.1, "ωB97M-V": -8.3}, "spread_in_decades": 4.5}, {"celsius": 700, "log10_per_second": {"r²SCAN+rVV10": -3.5, "HSE06-D3(BJ)": -3.4, "rev-vdW-DF2": -2.8, "RPBE": -5.5, "ωB97M-V": -6.6}, "spread_in_decades": 3.8}]}, {"of": "From the adsorbed complex over the saddle. The molecule can desorb instead, so this doesn't rank gases by how readily they react. ", "rates": [{"celsius": 400, "log10_per_second": {"r²SCAN+rVV10": 0.9, "HSE06-D3(BJ)": -0.1, "rev-vdW-DF2": 2.2, "RPBE": null, "ωB97M-V": -4.1}, "spread_in_decades": 6.3}, {"celsius": 550, "log10_per_second": {"r²SCAN+rVV10": 2.8, "HSE06-D3(BJ)": 2.0, "rev-vdW-DF2": 3.8, "RPBE": null, "ωB97M-V": -1.3}, "spread_in_decades": 5.1}, {"celsius": 700, "log10_per_second": {"r²SCAN+rVV10": 4.1, "HSE06-D3(BJ)": 3.4, "rev-vdW-DF2": 5.0, "RPBE": null, "ωB97M-V": 0.7}, "spread_in_decades": 4.3}]}]}, "states": {"about": "All of these are r²SCAN+rVV10's, unless a key names another method. An atom's number is its place in the cell, and a bonded neighbour is any atom within about 1.3 times the sum of the covalent radii, which at a saddle can be a mere contact. Energies count from the surface before the step, with any arriving gas far away. An imaginary wavenumber is from DFT's curvature along a direction that the optimiser's model gave, so its size is a lower limit. Stiff vibrations are the harmonic ones above 1300 cm⁻¹, of the atoms around the reacting bonds alone. Bader's charges are left out where their basins were doubtful, and on a slab with covalent bonds between like atoms, where their signs can mislead. Löwdin's are on another scale, and are too positive by the electrons that their orbitals miss, as their mean shows. A slab's gap and edges are those of the whole thin slab at its k-points, surface states and underside included, so they aren't the material's own. Those points omit Γ, so they can overstate even the slab's gap, and serve only to compare states. Where a molecule has no bound empty level, its LUMO is a state of its box. The dipole is the whole cell's, and is positive where its positive end is on top.", "in_order": [{"state": "the surface before the step", "is": "a minimum", "lengths_Å": {"P4–H71": 1.42}, "stiff_vibrations_per_cm": [2392], "bonded_neighbours_Å": {"P4": "H71 1.42, P5 2.24, In14 2.64, In12 2.64", "H71": "P4 1.42"}, "loewdin_charges_e": {"P4": 0.06, "H71": 0.06, "mean of all atoms": 0.03}, "gap_eV": {"r²SCAN+rVV10": 1.47, "HSE06-D3(BJ)": 1.91}, "band_edges_from_the_vacuum_eV": {"r²SCAN+rVV10": {"highest_filled": -5.06, "lowest_empty": -3.59}, "HSE06-D3(BJ)": {"highest_filled": -5.31, "lowest_empty": -3.4}}, "dipole_e_Å": -0.2}, {"state": "the arriving gas", "is": "a molecule of AsH₃", "lengths_Å": {"As73–H74": 1.52}, "stiff_vibrations_per_cm": [2189, 2204, 2204], "bonded_neighbours_Å": {"As73": "H76 1.52, H75 1.52, H74 1.52", "H74": "As73 1.52"}, "loewdin_charges_e": {"As73": 0.09, "H74": 0.03, "mean of all atoms": 0.04}, "homo_lumo_gap_eV": {"r²SCAN+rVV10": 6.79, "HSE06-D3(BJ)": 6.85}}, {"state": "the adsorbed complex", "is": "a minimum off the path, the lowest that was found with the gas whole, which may lie at another site", "energy_eV": -0.35, "lengths_Å": {"As73–H74": 1.51, "As73–In13": 3.74, "As73–In15": 3.79}, "stiff_vibrations_per_cm": [2186, 2202, 2216, 2392], "bonded_neighbours_Å": {"In13": "P19 2.54, P5 2.57, P21 2.60, P3 2.64", "In15": "P24 2.54, P6 2.57, P21 2.61, P7 2.65", "As73": "H75 1.51, H74 1.51, H76 1.52", "H74": "As73 1.51"}, "loewdin_charges_e": {"In13": 0.28, "In15": 0.28, "As73": 0.1, "H74": 0.02, "mean of all atoms": 0.03}, "gap_eV": {"r²SCAN+rVV10": 1.49, "HSE06-D3(BJ)": 1.94}, "dipole_e_Å": -0.1}, {"state": "the path's start", "is": "a minimum", "energy_eV": -0.31, "lengths_Å": {"H74–H71": 2.65, "As73–H74": 1.52, "P4–H71": 1.41, "As73–P4": 4.39}}, {"state": "the saddle", "is": "a saddle", "energy_eV": 1.11, "lengths_Å": {"H74–H71": 0.87, "As73–H74": 1.99, "P4–H71": 1.94, "As73–P4": 4.23}, "angles_deg": {"As73–H74–H71": 138, "P4–H71–H74": 160}, "imaginary_wavenumber_per_cm": 212, "stiff_vibrations_per_cm": [2138, 2169, 2291], "bonded_neighbours_Å": {"P4": "P5 2.24, In14 2.59, In12 2.59", "H71": "H74 0.87", "As73": "H75 1.52, H76 1.52, P2 2.60", "H74": "H71 0.87"}, "loewdin_charges_e": {"P4": -0.12, "H71": 0.06, "As73": 0.21, "H74": -0.05, "mean of all atoms": 0.03}, "gap_eV": {"r²SCAN+rVV10": 1.39, "HSE06-D3(BJ)": 1.78}, "dipole_e_Å": -0.13, "other_bonds_since_the_reactants": "P2–As73 formed"}, {"state": "the path's end", "is": "a minimum", "energy_eV": 0.31, "lengths_Å": {"H74–H71": 0.75, "As73–H74": 3.86, "P4–H71": 4.15, "As73–P4": 5.9}, "stiff_vibrations_per_cm": [2147, 2164, 4356], "bonded_neighbours_Å": {"P4": "P5 2.25, In14 2.57, In12 2.57", "H71": "H74 0.75", "As73": "H76 1.52, H75 1.52, P2 2.33", "H74": "H71 0.75"}, "loewdin_charges_e": {"P4": -0.2, "H71": 0.05, "As73": 0.16, "H74": 0.01, "mean of all atoms": 0.03}, "gap_eV": {"r²SCAN+rVV10": 1.37, "HSE06-D3(BJ)": 1.8}, "dipole_e_Å": -0.12, "other_bonds_since_the_reactants": "P2–As73 formed"}, {"state": "the surface after the step", "is": "a minimum", "lengths_Å": {"As73–P4": 5.89}, "stiff_vibrations_per_cm": [2148, 2164], "bonded_neighbours_Å": {"P4": "P5 2.25, In14 2.57, In12 2.57", "As73": "H76 1.52, H75 1.52, P2 2.33"}, "loewdin_charges_e": {"P4": -0.2, "As73": 0.16, "mean of all atoms": 0.03}, "gap_eV": {"r²SCAN+rVV10": 1.35, "HSE06-D3(BJ)": 1.78}, "band_edges_from_the_vacuum_eV": {"r²SCAN+rVV10": {"highest_filled": -4.84, "lowest_empty": -3.49}, "HSE06-D3(BJ)": {"highest_filled": -5.08, "lowest_empty": -3.3}}, "dipole_e_Å": -0.12, "other_bonds_since_the_reactants": "P2–As73 formed"}, {"state": "the leaving gas", "is": "a molecule of H₂", "lengths_Å": {"H74–H71": 0.74}, "stiff_vibrations_per_cm": [4428], "bonded_neighbours_Å": {"H71": "H74 0.74", "H74": "H71 0.74"}, "loewdin_charges_e": {"H71": 0.04, "H74": 0.04, "mean of all atoms": 0.04}, "homo_lumo_gap_eV": {"r²SCAN+rVV10": 10.91, "HSE06-D3(BJ)": 11.49}}]}, "structures": {"about": "Positions in Å of the reacting groups and the atoms that hold them, with the vacuum along +z. The slab is periodic in its plane, so two bonded atoms may be printed a cell apart. The minima and saddles are r²SCAN+rVV10's.", "the path's start": "P2 10.99 0.89 15.82; P4 6.64 5.22 15.47; P5 5.08 6.79 15.81; In12 5.69 3.06 14.29; In14 8.80 6.18 14.31; H71 6.95 4.90 16.81; As73 10.24 4.10 17.70; H74 9.38 5.35 17.79; H75 9.22 3.39 16.83; H76 10.94 4.65 16.46", "the saddle": "P2 10.92 0.95 15.52; P4 6.73 5.14 15.70; P5 5.16 6.72 15.90; In12 5.75 3.14 14.36; In14 8.70 6.13 14.35; H71 7.62 4.25 17.18; As73 9.61 2.43 17.20; H74 8.18 3.75 17.62; H75 8.48 1.42 17.24; H76 9.18 2.92 15.82", "the path's end": "P2 11.02 0.83 15.44; P4 6.75 5.12 15.87; P5 5.15 6.72 15.91; In12 5.80 3.23 14.41; In14 8.63 6.07 14.40; H71 6.51 1.13 16.96; As73 10.83 1.29 17.72; H74 7.11 0.68 16.89; H75 9.82 0.18 17.96; H76 9.72 2.30 17.45"}, "run_times": ["relaxations with the learned potential PET-MAD and D3(BJ) (72 atoms): 21 s on 8 vCPUs (AMD EPYC).", "search for the step's paths with the learned potential PET-MAD and D3(BJ), 2 runs (76 atoms): 1,601 to 1,696 s each on 16 vCPUs (AMD EPYC).", "r²SCAN+rVV10 relaxation in our DFT code, with the learned potential PET-MAD choosing the steps, 11 runs (72 to 76 atoms): 42 to 300 s each on 16 vCPUs (AMD EPYC, Intel Xeon).", "r²SCAN+rVV10 single point in our DFT code, with a search for lower electronic states, 14 runs (72 to 76 atoms): 78 to 247 s each on 16 vCPUs (AMD EPYC, Intel Xeon, Intel Xeon 6975P-C).", "r²SCAN+rVV10 relaxation of a molecule in our DFT code, with the learned potential PET-MAD choosing the steps, 2 runs (2 to 4 atoms): 14 to 172 s each on 8 vCPUs (AMD EPYC, Intel Xeon).", "r²SCAN+rVV10 single point of a molecule in our DFT code, with a search for lower electronic states, 2 runs (2 to 4 atoms): 15 to 42 s each on 8 vCPUs (AMD EPYC, Intel Xeon).", "r²SCAN+rVV10 search for saddles and their ends in our DFT code, with the learned potential PET-MAD choosing the steps (76 atoms): 939 s on 16 vCPUs (AMD EPYC).", "search for the lowest product with the learned potential PET-MAD and D3(BJ), 2 runs (76 atoms): 158 to 217 s each on 16 vCPUs (AMD EPYC).", "rev-vdW-DF2 single point in our DFT code, with a search for lower electronic states, 3 runs (72 to 74 atoms): 54 to 123 s each on 16 vCPUs (AMD EPYC, Intel Xeon).", "RPBE single point in our DFT code, with a search for lower electronic states, 3 runs (72 to 74 atoms): 49 to 95 s each on 16 vCPUs (AMD EPYC, Intel Xeon).", "HSE06-D3(BJ) single point in our DFT code, with a search for lower electronic states, 2 runs (74 atoms): 22 to 26 s each on one H100.", "ωB97M-V single point in our DFT code, with a search for lower electronic states, 2 runs (74 atoms): 65 to 70 s each on one H100.", "rev-vdW-DF2 single point of a molecule in our DFT code, with a search for lower electronic states, 2 runs (2 to 4 atoms): 11 to 15 s each on 8 vCPUs (AMD EPYC, AMD EPYC 9755).", "RPBE single point of a molecule in our DFT code, with a search for lower electronic states, 2 runs (2 to 4 atoms): 7 to 8 s each on 8 vCPUs (AMD EPYC, AMD EPYC 9755).", "HSE06-D3(BJ) single point of a molecule in our DFT code, with a search for lower electronic states, 2 runs (2 to 4 atoms): 12 to 16 s each on 8 vCPUs (AMD EPYC, AMD EPYC 9755).", "ωB97M-V single point of a molecule in our DFT code, with a search for lower electronic states, 2 runs (2 to 4 atoms): 36 to 54 s each on 8 vCPUs (AMD EPYC, AMD EPYC 9755).", "HSE06-D3(BJ) single point in our DFT code, with a search for lower electronic states (72 atoms): 517 s on 16 vCPUs (AMD EPYC).", "ωB97M-V single point in our DFT code, with a search for lower electronic states (72 atoms): 4,123 s on 16 vCPUs (AMD EPYC).", "rev-vdW-DF2 single points on 4 structures in our DFT code, with a search for lower electronic states (76 atoms): 441 s on 16 vCPUs (Intel Xeon).", "RPBE single points on 4 structures in our DFT code, with a search for lower electronic states (76 atoms): 417 s on 16 vCPUs (AMD EPYC).", "HSE06-D3(BJ) single points on 4 structures in our DFT code, with a search for lower electronic states (76 atoms): 2,983 s on 16 vCPUs (AMD EPYC).", "ωB97M-V single points on 4 structures in our DFT code, with a search for lower electronic states (76 atoms): 14,908 s on 16 vCPUs (AMD EPYC).", "r²SCAN+rVV10 force constants by finite differences in our DFT code, 5 runs (72 to 76 atoms): 599 to 1,385 s each on 16 vCPUs (AMD EPYC, Intel Xeon).", "r²SCAN+rVV10 force constants by finite differences in our DFT code, 2 runs (2 to 4 atoms): 38 s each on 8 vCPUs (AMD EPYC, AMD EPYC 9755)."]}